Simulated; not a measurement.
{"formula": "C9H13Cl2NO2", "space_group": "P2_1", "property": "spin–orbit splittings at the band edges", "method": {"name": "r²SCAN with spin–orbit coupling", "program": "dft", "known_error": "In our tests on 11 semiconductors with no atom heavier than tellurium, r²SCAN's split-off energies were typically 5% under the measured ones (in Carrier and Wei, arXiv:cond-mat/0403409), while its gaps are usually too narrow, and its spin splittings have had only one test against measurement (Sakano et al., arXiv:1205.3005)."}, "notes": ["The bands, and so the gap, were made self-consistent with spin–orbit coupling, with no atom moved.", "Coordinates of k are in the reciprocal axes of the conventional cell.", "The remaining notes are on the crystal's structure and ground state.", "In a crystal of molecules, the gap in r²SCAN+rVV10 was typically 35 to 45% narrower than by G₀W₀ in our tests."], "structure": {"cell": {"a": 5.832, "b": 10.449, "c": 8.443, "beta": 100.44}, "sites": [["C", "2a", 0.0626, 0, 0.1933], ["C", "2a", 0.1076, 0.8377, 0.4777], ["C", "2a", 0.1205, 0.3981, 0.7947], ["C", "2a", 0.1324, 0.3711, 0.6188], ["C", "2a", 0.297, 0.9576, 0.2891], ["C", "2a", 0.3372, 0.0008, 0.7444], ["C", "2a", 0.3841, 0.0192, 0.5698], ["C", "2a", 0.3873, 0.8655, 0.8209], ["C", "2a", 0.3978, 0.3021, 0.2139], ["H", "2a", 0.0125, 0.0917, 0.2406], ["H", "2a", 0.0734, 0.3105, 0.8525], ["H", "2a", 0.0796, 0.0153, 0.0681], ["H", "2a", 0.0974, 0.8252, 0.604], ["H", "2a", 0.1721, 0.7482, 0.435], ["H", "2a", 0.1986, 0.4556, 0.5649], ["H", "2a", 0.2516, 0.292, 0.6083], ["H", "2a", 0.2912, 0.4278, 0.86], ["H", "2a", 0.26, 0.3704, 0.224], ["H", "2a", 0.3364, 0.2319, 0.1206], ["H", "2a", 0.3483, 0.8663, 0.2421], ["H", "2a", 0.4342, 0.0273, 0.2855], ["H", "2a", 0.4441, 0.2522, 0.3298], ["O", "2a", 0.2578, 0.8194, 0.9019], ["O", "2a", 0.4886, 0.6068, 0.458], ["N", "2a", 0.2777, 0.9371, 0.458], ["Cl", "2a", 0.0453, 0.0493, 0.7454], ["Cl", "2a", 0.4704, 0.6021, 0.1222]], "relaxed_in": "r²SCAN+rVV10", "starting_structure": "a measured one from the Crystallography Open Database"}, "values": {"r²SCAN_gap_without_the_coupling_eV": 3.59, "r²SCAN_gap_with_the_coupling_eV": 3.59, "valence_top_at": "near k = (0.38, 0, −0.54)", "conduction_bottom_at": "near k = (0.5, 0, −0.33)", "valence_spin_splitting_meV": 1, "valence_spin_splitting_coefficient_α_eV_Å": "under 0.05", "conduction_spin_splitting_meV": 1}, "ground_state": {"method": "r²SCAN+rVV10", "program": "dft", "energy_above_hull_meV_per_atom": 234, "magnetic_order": "none"}, "notes_on_the_results": {"notes": ["Without the coupling, neither edge is a threefold level that lies clear of the other bands, so no split-off energy is given.", "Spins at the valence edge: the band's two branches lie within 1 meV of each other. Near the zone-boundary point k = (0.5, 0, −0.5) they have no splitting that is linear in k, or one with a coefficient under 0.05 eV Å.", "Spins at the conduction edge: the band's two branches lie within 1 meV of each other. The edge lies 0.126 Å⁻¹ from the zone-boundary point k = (0.5, 0, −0.5), where time reversal makes them meet, and 1.5 meV lower than the band there. That is more than the splitting, so the edge has been moved by something else, and no linear coefficient describes it."]}, "run_times": {"this_property": ["r²SCAN single point, 2 runs (54 atoms): 11 s (20 k-points) and 20 s (84 k-points) on 16 vCPUs (AMD EPYC).", "r²SCAN single point with band energies, 3 runs (54 atoms, 20 k-points): from 16 s (bands at 26 k-points) to 26 s (bands at 77 k-points) on 16 vCPUs (AMD EPYC), summing to 58 s.", "r²SCAN+SOC single point with band energies (54 atoms, 20 k-points, with a search for the band edges over many further k-points): 1.9 min on 16 vCPUs (AMD EPYC).", "Together these used 54 vCPU-minutes."]}}